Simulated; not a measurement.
{"formula": "ZrTe", "space_group": "P-6m2", "property": "optical response and colour of a metal", "method": {"name": "r²SCAN", "program": "dft", "known_error": "In our tests on 21 metals, its reflectance near 633 nm missed the measured one by 4 percentage points in the median, but by 19 to 28 in copper, TiN and AuAl₂, and in an earlier test by 38 in VN."}, "notes": ["The spectrum is that of independent particles, without local fields or spin–orbit coupling. The free electrons' damping isn't calculated, but taken as 0.1 eV. The transitions between bands are smeared by 0.1 eV, and their lifetimes, which would smooth peaks and dips, are left out.", "A reflectance is a flat surface's at normal incidence, and the colour is that of its mirror reflection in daylight. They and ε are means over polarisations. The film is free-standing and has that mean ε, and the sunlight is AM1.5G. The sphere is far smaller than the wavelength, and a value for a range is a mean over photon energy."], "caution": "Some of these results are doubtful; see the notes after them.", "values": {"unscreened_plasma_energy_of_free_electrons_eV": null, "polarisation_of_plasmon_and_onset": "none, as they are those of the mean ε", "lowest_plasmon_eV": null, "interband_onset_eV": null, "reflectance_percent": {"450 nm": 40, "550 nm": 43, "633 nm": 44, "650 nm": 45}, "permittivity_at_633_nm": {"ε1": 6.8, "ε2": 14}, "interband_ε2": {"0.5 eV": 22, "0.75 eV": 19, "1 eV": 19, "1.25 eV": 23, "1.5 eV": 22, "2 eV": 14, "3 eV": 13, "5 eV": 12}, "colour_CIELAB": {"L*": 72, "a*": -1, "b*": 2, "C*": 3}, "sunlight_absorbed_by_an_opaque_piece_percent": 54, "daylight_through_a_10_nm_film_percent": 31, "width_of_hyperbolic_range_eV": 0.0, "absorption_of_a_small_sphere_in_water_um2_per_um3": {"400 to 700 nm": 13, "700 to 1350 nm": 4.3}, "mean_interband_ε2_from_800_to_2500_nm": 21}, "structure": {"cell": {"a": 3.806, "c": 3.869}, "sites": [["Zr", "1a", 0, 0, 0], ["Te", "1d", "1/3", "2/3", 0.5]], "relaxed_in": "r²SCAN", "starting_structure": "a measured one from the Crystallography Open Database"}, "ground_state": {"method": "r²SCAN", "program": "dft", "energy_above_hull_meV_per_atom": 0, "magnetic_order": "none"}, "notes_on_the_results": {"notes": ["In this method it is a semimetal, whose few free carriers depend on how the Fermi level is smeared. Their plasma energy comes out about 1.0 eV (0.9 across c and 1.2 along c), which is too rough to count as a value, and the plasmon gets none either.", "Up to 8 eV, the mean ε₂ of the transitions between bands has local peaks of 25 at 1.4 eV and 13 at 4.7 eV. It is already over 1 at 0.3 eV, the lowest energy that is looked at, so no onset is given.", "At 633 nm, depending on the polarisation, it reflects 45% across c and 41% along c, a contrast of 5 points by the unrounded values.", "The absorption of a small sphere of it in water has no strong, clear peak between 0.5 and 5 eV, but rises to 40 μm² per μm³ by 5 eV. The sphere's plasmon needs ε₁ near −3.5 and a small ε₂.", "From 5.31 eV to 6.12 eV, ε₁ is negative for one polarisation and positive for another, and that is the widest of several such stretches. But to count as hyperbolic it has to be larger in size than ε₂ in both, and no such range is 0.05 eV wide. Within that stretch it comes nearest at 5.92 eV, where ε is −1.4 + 9.2i across c and 1.3 + 11i along c.", "The remaining notes are on the crystal's structure and ground state.", "The ground state's bands, in r²SCAN, touch or overlap only slightly, and that functional can close a real gap."]}, "run_times": {"this_property": ["r²SCAN single point with independent-particle optics (2 atoms, 1,584 k-points, 20 empty bands): 4.7 min on 4 vCPUs (AMD EPYC)."]}}